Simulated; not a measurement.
{"formula": "WS2", "space_group": "P6_3/mmc", "property": "point defect", "of": {"defect": "interstitial Co"}, "method": {"name": "r²SCAN+rVV10 supercell at one k-point, searched from several starting structures in PBEsol, corrected for its size, and set against HSE06's band edges, with the energies of the states that are stable or nearly so from a larger supercell of 114 atoms", "program": "VASP 6.6.1, with our DFT code for the band edges and the permittivity, and pydefect 0.10.1 for the correction", "known_error": "Twenty-nine levels of Ti to Cu, nearly all in tetrahedral semiconductors, were 0.2 eV from measured ones on average, but both in gaps of over 3.5 eV were 0.8 too high; formation energies were 0.5 eV off for Schottky and Frenkel pairs, nearly all in halides, and a like calculation of neutral oxygen vacancies was 0.8 eV off; those tests had no larger supercell."}, "notes": ["Charges from +3 to −1 were calculated, in a supercell of 54 atoms whose images lie 9.5 Å apart. There, at one mean-value k-point, away from Γ, VASP relaxed 30 defect structures with PBEsol, and then, with r²SCAN+rVV10, the best at each charge that the defect held. A relaxation stops, often at its first step in the second functional, once it is predicted to gain under 4 meV more in the first or 8 meV in the second, and that gain is counted. One that runs out of steps may have up to 50 meV left. The size correction (after Kumagai and Oba) uses a static permittivity of 5.4 to 13.3 by axis.", "Where Co has a partly filled d or f shell, its levels are less sure, since r²SCAN misplaces such a shell.", "Only its likeliest places were calculated, so a lower one may have been missed. Only the nearest neighbours are listed, so longer bonds may be left out.", "The remaining notes are on the crystal's structure and ground state.", "The gap in r²SCAN+rVV10 is typically 20 to 30% too narrow, by our tests."], "caution": "Some of these results are doubtful; see the notes after them.", "structure": {"cell": {"a": 3.17, "c": 12.492}, "sites": [["W", "2c", "1/3", "2/3", 0.25], ["S", "4f", "1/3", "2/3", 0.6249]], "relaxed_in": "r²SCAN+rVV10", "starting_structure": "a measured one from the Crystallography Open Database"}, "values": {"host_band_gap_eV": 1.58, "stable_charges": [1, 0, -1], "transition_levels": [{"charges": "+1/0", "above_valence_band_eV": 0.58, "below_conduction_band_eV": 0.99}, {"charges": "0/-1", "above_valence_band_eV": 0.89, "below_conduction_band_eV": 0.69}], "formation_energy_with_fermi_level_at_valence_band_top_eV": {"+2": 1.2, "+1": 0.93, "0": 1.52, "-1": 2.41}, "formation_energy_with_fermi_level_in_mid_gap_eV": 1.52, "growth_for_these_energies": {"favours_the_defect": "most", "chemical_potentials_from_elements_at_0_K_eV": {"Co": 0.0}, "in_equilibrium_with": ["elemental Co"]}, "unpaired_electrons": {"+1": 2, "0": 1, "-1": 0}, "capture_of_a_carrier": {"charge_before": -1, "captures": "hole", "zero_phonon_line_eV": 0.89, "relaxation_energy_eV": 0.1, "mean_phonon_energy_meV": 37, "huang_rhys_factor": 2.6, "classical_barrier_to_nonradiative_capture_eV": 1.61, "emission_peak_if_radiative_eV": 0.79, "emission_width_at_300_K_eV": 0.18}}, "ground_state": {"method": "r²SCAN+rVV10", "program": "our DFT code", "energy_above_hull_meV_per_atom": 0, "magnetic_order": "none"}, "notes_on_the_results": {"notes": ["Aligned by the mean electrostatic potential, HSE06's valence-band top lies 0.23 eV below r²SCAN+rVV10's, and its conduction-band bottom 0.20 eV above r²SCAN+rVV10's, whose gap is 1.15 eV with the supercell's settings. These values leave out spin–orbit coupling, which narrows the ground state's gap by 0.05 eV. Unless it is said below, a deep level stays put while those edges move, so its depth changes by that edge's shift.", "With r²SCAN+rVV10, VASP also relaxed the states that are stable or nearly so in a larger supercell, of 114 atoms whose images lie 13.8 Å apart, and corrected them likewise. That changed their energies by +0.20 eV at +2, +0.06 eV at +1, 0.00 eV at 0 and +0.01 eV at −1. The results include those changes, while the structures, the relaxation that follows a capture and any other state's energy are the first cell's. Counting from the valence-band top, the first cell alone gave (+1/0) at 0.64 eV; (0/−1) at 0.88 eV.", "At a charge of +1, with two unpaired electrons and 78% of the atoms' spin on one Co, it has 4 S at 2.13 to 2.22 Å. At a charge of 0, with one unpaired electron and 64% of the atoms' spin on one Co, it has 4 S at 2.11 Å. At a charge of −1, it has 4 S at 2.08 to 2.11 Å.", "At a charge of −1 the defect can capture a hole from the valence-band top, which frees 0.89 eV. The atoms then move, by 1.0 amu^½ Å in mass-weighted distance, and give 0.10 eV to phonons, so the emission peaks at 0.79 eV. By the forces that set off that motion, the phonons' mean energy is 37 meV, and so the Huang–Rhys factor is 2.6. That makes the band 0.14 eV wide at half its height in the cold, and 0.18 eV at 300 K. The two states' parabolas cross 1.6 eV up, which is the classical barrier to capture without light. Any error in HSE06's gap passes into these energies. Stiff modes rule the phonons' mean energy, so the Huang–Rhys factor is a lower bound. This isn't the light of a transition within Co's own d or f shells, which wasn't calculated. In our tests in GaN, this method's emission peaks were 0.15 to 0.9 eV too low.", "With the Fermi level at the valence-band top, the formation energy is 2.69 eV at a charge of +3. By these runs that charge is never stable, and in a larger cell the defect may not keep it.", "The functionals r²SCAN+rVV10 and HSE06 agree that this defect can turn positive (a donor level) or negative (an acceptor level), and that it is stable at a charge of +1, 0 and −1. A level counts here however deep it is, and needn't dope the crystal. Further charges may be stable in HSE06. Of the levels that can be compared, (+1/0) differs most: r²SCAN+rVV10 and HSE06 put it 37% and 77% of the way up their gaps, and differ by 40% of the gap. These results aren't independent: the hybrid starts from r²SCAN+rVV10's structures and spins and tries no other charge, and r²SCAN+rVV10 takes HSE06's band edges. The defect wasn't calculated in DD-RSH-CAM.", "Across a series of dopants between the atoms in this crystal, r²SCAN+rVV10, HSE06 and DD-RSH-CAM only partly agree on the trend of the levels that all three give as values. Among 6 dopants, 10 pairs of those levels have the same charges and lie at least 5% of the gap apart in some functional, and all three put 7 of these pairs in the same order. That leaves out any level that one of them doesn't settle, on which they may agree less. On whether a dopant can turn positive, negative, both or neither anywhere in the gap, they agree for 10 of the 11 whose stable charges all three give."]}, "run_times": {"this_property": ["Our DFT code, r²SCAN single point, 2 runs (6 atoms): 5 s (98 k-points) and 5 s (432 k-points) on 4 vCPUs (AMD EPYC).", "Our DFT code, r²SCAN single point with band energies, 4 runs (6 atoms): from 4 s (98 k-points, bands at 7 k-points) to 5 s (98 k-points, bands at 21 k-points) on 4 vCPUs (AMD EPYC), summing to 18 s.", "Our DFT code, HSE06 single point with band energies (6 atoms, 243 k-points, bands at 4 k-points): 33 s on 16 vCPUs (AMD EPYC).", "Our DFT code, r²SCAN DFPT Γ-point phonons, permittivity and Born charges with their ground state (6 atoms, 243 k-points, further k-points of its own for the field's response): 18 s on 16 vCPUs (AMD EPYC).", "pydefect, finite-size charge corrections, 38 runs: 2 to 5 s each on 4 vCPUs (AMD EPYC), summing to 2.2 min.", "Its runs, timed or not, include those on the perfect crystal, and any on an element, but not those behind its hull of competing phases."]}}